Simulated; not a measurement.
{"series": "Capture at the (+1/0) level of interstitials in rock-salt MgO", "what_changes": "the atom that is put in", "about": "These values are gathered from the members' own records, and the series may have further members that aren't given here. A pair of members is compared in the methods that have both. The methods disagree on it if two put it in opposite orders, each by more than any stated margin, and it's otherwise too close to tell if one is within that margin. Signs are counted likewise. A percentage is null where the mean size is within the margin. Agreement between methods doesn't show that they're right.", "quantities": [{"quantity": "the level above the valence band, in eV", "methods_and_checks": ["DFT, in supercells of 120 to 224 sites, with the screened hybrid HSE06, r²SCAN with 1/ε∞ of exact exchange (DD-r²SCAN), the middle-range hybrid HISS and plain r²SCAN. Each has its own band edges and its own curves, along the line between the two charges' minima. A small v is a vacancy. HSE06's levels passed their lab check, missing 55 measured ones, mostly in Si, Ge and GaN, by 0.13 eV on average (10% of the gap), while HISS's and r²SCAN's failed it. HSE06's differences within a host missed by 0.14 eV, nearly their own mean size, its only three in oxides were about 0.4 eV too shallow, and no gate oxide or silicon nitride was checked."], "members": [{"member": "H_i", "note": "0 is never the stable charge. Its own record has further notes.", "HSE06": 5.52, "DD-r²SCAN": 6.65, "HISS": 6.3, "r²SCAN": 4.54}, {"member": "O_i", "HSE06": 0.57, "DD-r²SCAN": 1.49, "HISS": 0.95, "r²SCAN": 0.08}], "agreement": {"margin": 0.03, "all methods": {"on_each_member's_sign": {"agree": 2, "disagree": 0}, "on_each_pair's_order": {"agree": 1, "disagree": 0}}, "DD-r²SCAN against HSE06": {"on_each_member's_sign": {"agree": 2, "disagree": 0}, "on_each_pair's_order": {"agree": 1, "disagree": 0}, "mean_difference": 1.03, "mean_absolute_difference_as_percent_of_the_mean_size": 33.7, "mean_absolute_difference_in_changes_between_members_as_percent_of_their_mean_size": 4.2}, "HISS against HSE06": {"on_each_member's_sign": {"agree": 2, "disagree": 0}, "on_each_pair's_order": {"agree": 1, "disagree": 0}, "mean_difference": 0.58, "mean_absolute_difference_as_percent_of_the_mean_size": 19.0, "mean_absolute_difference_in_changes_between_members_as_percent_of_their_mean_size": 8.1}, "r²SCAN against HSE06": {"on_each_member's_sign": {"agree": 2, "disagree": 0}, "on_each_pair's_order": {"agree": 1, "disagree": 0}, "mean_difference": -0.735, "mean_absolute_difference_as_percent_of_the_mean_size": 24.1, "mean_absolute_difference_in_changes_between_members_as_percent_of_their_mean_size": 9.9}}}, {"quantity": "the mean of the two charges' relaxation energies, in eV", "methods_and_checks": ["DFT, in supercells of 120 to 224 sites, with the screened hybrid HSE06, r²SCAN with 1/ε∞ of exact exchange (DD-r²SCAN), the middle-range hybrid HISS and plain r²SCAN. Each has its own band edges and its own curves, along the line between the two charges' minima. A small v is a vacancy. These missed their lab check: 20 in HSE06, mostly in GaN, were too large by 0.17 eV on average (53% of their mean), as an offset and not a factor, though changes within a host were good to 28%."], "members": [{"member": "H_i", "note": "0 is never the stable charge. Its own record has further notes. HSE06's, DD-r²SCAN's, HISS's and r²SCAN's rest on an extended curve.", "HSE06": 3.24, "DD-r²SCAN": 3.78, "HISS": 3.85, "r²SCAN": 3.06}, {"member": "O_i", "note": "HSE06's and r²SCAN's rest on an extended curve.", "HSE06": 1.26, "DD-r²SCAN": 1.58, "HISS": 1.58, "r²SCAN": 0.85}], "agreement": {"margin": 0.03, "all methods": {"on_each_member's_sign": {"agree": 2, "disagree": 0}, "on_each_pair's_order": {"agree": 1, "disagree": 0}}, "DD-r²SCAN against HSE06": {"on_each_member's_sign": {"agree": 2, "disagree": 0}, "on_each_pair's_order": {"agree": 1, "disagree": 0}, "mean_difference": 0.43, "mean_absolute_difference_as_percent_of_the_mean_size": 19.1, "mean_absolute_difference_in_changes_between_members_as_percent_of_their_mean_size": 11.1}, "HISS against HSE06": {"on_each_member's_sign": {"agree": 2, "disagree": 0}, "on_each_pair's_order": {"agree": 1, "disagree": 0}, "mean_difference": 0.465, "mean_absolute_difference_as_percent_of_the_mean_size": 20.7, "mean_absolute_difference_in_changes_between_members_as_percent_of_their_mean_size": 14.6}, "r²SCAN against HSE06": {"on_each_member's_sign": {"agree": 2, "disagree": 0}, "on_each_pair's_order": {"agree": 1, "disagree": 0}, "mean_difference": -0.295, "mean_absolute_difference_as_percent_of_the_mean_size": 13.1, "mean_absolute_difference_in_changes_between_members_as_percent_of_their_mean_size": 11.6}}}, {"quantity": "the classical barrier to capturing a hole, in eV, where the level is in the gap and the curves give one under 2.5", "methods_and_checks": ["DFT, in supercells of 120 to 224 sites, with the screened hybrid HSE06, r²SCAN with 1/ε∞ of exact exchange (DD-r²SCAN), the middle-range hybrid HISS and plain r²SCAN. Each has its own band edges and its own curves, along the line between the two charges' minima. A small v is a vacancy. These missed their lab check: half of 16 in HSE06 were 0.12 to 2.3 eV where the measured activation energy is under 0.09, so a high one doesn't show that the real capture is slow."], "members": [{"member": "H_i", "note": "0 is never the stable charge. Its own record has further notes. HSE06's is not found, as the level stops moving."}, {"member": "O_i", "note": "HSE06's, DD-r²SCAN's, HISS's and r²SCAN's rest on an extended curve.", "HSE06": 0.08, "DD-r²SCAN": 0.0, "HISS": 0.05}]}]}